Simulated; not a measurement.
{"formula": "Ca3Al2Si3O12", "space_group": "Ia-3d", "property": "the elastic constants, and the bulk, shear and Young's moduli", "method": {"name": "small strains, starting from the crystal as relaxed in vdW-DF-cx", "program": "VASP 6.6.1", "run_in": "vdW-DF-cx", "as_run": ["VASP strained the relaxed crystal, in vdW-DF-cx."], "in_general": "The cell is strained slightly along each independent direction, its atoms are relaxed, and the elastic constants are read from the stresses, in the ground state's own method and magnetic order. The moduli are Hill's means for a dense polycrystal at 0 K. They say how a perfect crystal gives at first, and nothing of when it yields or breaks. Our DFT code, VASP or ABINIT gives the forces and stresses, and our own scripts fit the constants to them. Outside our DFT code they also relax the atoms, and they correct VASP's stress for its cutoff."}, "notes": ["VASP strained the relaxed crystal, in vdW-DF-cx."], "structure": {"cell": {"a": 11.861}, "sites": [["Ca", "24c", 0.125, 0, 0.25], ["Al", "16a", 0, 0, 0], ["Si", "24d", 0.375, 0, 0.25], ["O", "96h", 0.0377, 0.0463, 0.6511]], "relaxed_in": "vdW-DF-cx", "starting_structure": "a measured one from the Crystallography Open Database"}, "values": {"bulk_modulus_in_GPa": 163, "shear_modulus_in_GPa": 102, "Young's_modulus_in_GPa": 254}, "notes_on_the_results": {"notes": ["Elastic constants in GPa (atoms relaxed under strains of about 1%): C₁₁ = 309, C₁₂ = 89.1, C₄₄ = 97.5.", "A polycrystal, by Hill's mean: bulk modulus 163 GPa, shear modulus 102 GPa, Young's modulus 254 GPa, Poisson's ratio 0.24."]}, "run_times": {"this_calculation": ["The learned potential PET-OMat, finite-difference Hessian to precondition DFT's relaxation, 2 runs (80 atoms): 25 s each on 4 vCPUs (AMD EPYC).", "VASP, vdW-DF-cx relaxation in a fixed cell for the elastic constants, 2 runs (80 atoms, 3×3×3 k-mesh, 3 steps): 21 to 34 min each on 32 vCPUs (Intel Xeon).", "Together these used 29 vCPU-hours."]}}